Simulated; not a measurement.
{"formula": "RbHCl2", "space_group": "R-3m", "property": "effective masses", "method": {"name": "r²SCAN+rVV10 without spin–orbit coupling or phonons, as the bare bands' conductivity masses, averaged over each edge's carriers at 300 K", "program": "The DFT code and BoltzTraP2 26.3.1", "known_error": "We have no test on bands as narrow as its holes', whose masses depend strongly on the functional, and whose real carriers often hop as small polarons, while in our tests the electrons' masses of 12 semiconductors were 8% off HSE06's."}, "notes": ["A carrier's mass is the harmonic mean over directions.", "The distance to the next band is the least at one k-point, among the states within 0.1 eV of the edge.", "Coordinates of k are in the reciprocal axes of the conventional cell.", "The remaining notes are on the crystal's structure and ground state.", "The gap of a halide in r²SCAN+rVV10 is typically 25 to 35% too narrow, by our tests."], "caution": "Some of these results are doubtful; see the notes after them.", "values": {"electron_mass_mₑ": 0.53, "electron_masses_by_direction_mₑ": {"in the ab plane": 0.54, "along c": 0.52}, "electron_density_of_states_mass_mₑ": 0.53, "effective_density_of_conduction_states_at_300_K_per_cm3": 9.6e+18, "conduction_bottom_at": "Γ", "distance_to_the_next_conduction_band_eV": 1.6, "hole_mass_mₑ": 3.0, "hole_masses_by_direction_mₑ": {"in the ab plane": 15, "along c": 1.2}, "hole_density_of_states_mass_mₑ": 13, "effective_density_of_valence_states_at_300_K_per_cm3": 1.2e+21, "valence_top_at": "near k = (0.13, 0.17, 0.05)", "distance_to_the_next_valence_band_eV": 0.0}, "structure": {"cell": {"a": 5.109, "c": 17.939}, "sites": [["Rb", "3a", 0, 0, 0], ["H", "3b", 0, 0, 0.5], ["Cl", "6c", 0, 0, 0.4135]], "relaxed_in": "r²SCAN+rVV10", "starting_structure": "a calculated one from the Open Quantum Materials Database"}, "ground_state": {"method": "r²SCAN+rVV10", "program": "dft", "energy_above_hull_meV_per_atom": 63, "magnetic_order": "none"}, "notes_on_the_results": {"notes": ["HSE06 puts the valence top at Γ, so the holes' masses may differ from these.", "The remaining notes are on the crystal's structure and ground state.", "The crystal lies 63 meV per atom above another structure of this formula, one from OQMD in space group I4/mcm."]}, "run_times": {"this_property": ["r²SCAN+rVV10 single point with band energies, 4 runs (4 atoms, 108 k-points): from 4 s (bands at 1 k-point) to 29 s (bands at 287 k-points) on 4 vCPUs (Intel Xeon), summing to 78 s.", "r²SCAN+rVV10 single point with band energies, 2 runs (4 atoms, 108 k-points, bands at 320 k-points): 6 to 8 s each on 16 vCPUs (Intel Xeon).", "BoltzTraP2, band interpolation and Boltzmann transport (4 atoms, 6 bands, 568 irreducible k-points): 8 s on 4 vCPUs (Intel Xeon).", "Together these used 9.5 vCPU-minutes."]}}